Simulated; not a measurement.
{"formula": "Rb3Ca2PuO6", "space_group": "C2/m", "property": "orbital make-up of the electronic states", "method": {"name": "r²SCAN+U (U = 1 eV on Pu), with Löwdin's projections of the states", "program": "dft", "known_error": "We haven't tested it with a U on an f shell, and without a U another choice of orbitals often changes a share by 10 to 60% of itself, and typically moves a centre by 0.1 eV, or by 0.3 for an early metal's d and 0.7 for a metal's p."}, "notes": ["The DFT code projects the states on free atoms' orbitals, made orthogonal by Löwdin's method, and our own script averages over energy, so counts and shares are approximate.", "A shell's centre is the mean energy of the middle 80% of its filled states, over all its element's atoms, and its marks are the means around their 10% and 90% points. Its count includes its share of the bonds, so a formally empty shell has one too.", "What a shell has below the lowest energy that is counted, as in the 2s bands of N, O and F, is left out, so its count can be short.", "Energies are from the valence-band top, and states are counted down to −12 eV, or −17 for Rb 4p. A shell may have gaps between its marks, so its centre is a mean and needn't be a level. Weight in a distant band can pull a mark far out, and the centre too.", "The U lowers the filled states of the shell that it acts on and raises the empty ones, so these figures depend on its size.", "In reality the 5f states of Pu are much changed by spin–orbit coupling and by correlation, which are left out, so their figures are only a rough guide.", "The shares of the highest filled and the lowest empty state are means over any states that are degenerate with them. Those within 0.3 eV can differ, since a flatter band nearby can outweigh that state.", "The rest of the states lies in shells that aren't named, such as most elements' outer s, or in no orbital, as between the atoms. Most metals' empty p shells aren't projected on, so their neighbours' counts and shares take in part of that weight.", "The empty d shell of Ca is projected on for the shares, and not for the counts.", "The d shells of Ca and Pu are wide enough to take in part of the neighbours' states, so their weight in the filled states can be too high.", "These states are calculated without spin–orbit coupling, which would split Rb 4p.", "The remaining notes are on the crystal's structure and ground state.", "r²SCAN+U can choose the wrong magnetic order, or give one to a crystal that really has none."], "caution": "The crystal's structure or ground state is in some doubt; see the notes after the results.", "values": {"filled_shells": {"Rb 4p": {"electrons_per_atom": 5.9, "centre_eV": -10.61, "lower_mark_eV": -11.4, "upper_mark_eV": -10.2}, "Pu 6d": {"electrons_per_atom": 1.6, "centre_eV": -2.7, "lower_mark_eV": -3.8, "upper_mark_eV": -2.2}, "Pu 5f": {"electrons_per_atom": 4.6, "centre_eV": -1.46, "lower_mark_eV": -2.5, "upper_mark_eV": -0.1}, "O 2p": {"electrons_per_atom": 5.1, "centre_eV": -1.79, "lower_mark_eV": -2.8, "upper_mark_eV": -0.8}}, "shares_within_0.3_eV_of_the_valence_band_top_percent": {"O 2p": 49, "Pu 5f": 46, "Ca 3d": 2, "the rest": 4}, "shares_within_0.3_eV_of_the_conduction_band_bottom_percent": {"Pu 5f": 94, "O 2p": 3, "Ca 3d": 1, "the rest": 2}, "shares_of_the_highest_filled_state_percent": {"O 2p": 58, "Pu 5f": 39, "the rest": 3}, "shares_of_the_lowest_empty_state_percent": {"Pu 5f": 97, "Ca 3d": 1, "O 2p": 1, "the rest": 1}, "other_spins_edge_below_the_valence_band_top_eV": 0.75, "other_spins_edge_above_the_conduction_band_bottom_eV": 0.41, "top_and_bottom_have_opposite_spins": false}, "structure": {"cell": {"a": 6.054, "b": 10.48, "c": 6.774, "beta": 107.25}, "sites": [["Rb", "2a", 0, 0, 0], ["Rb", "4g", 0, 0.3275, 0], ["Ca", "4h", 0, 0.1664, 0.5], ["Pu", "2d", 0, 0.5, 0.5], ["O", "4i", 0.2564, 0, 0.6806], ["O", "8j", 0.2116, 0.348, 0.678]], "relaxed_in": "r²SCAN+U (U = 1 eV on Pu)", "starting_structure": "a calculated one from the Alexandria database"}, "ground_state": {"method": "r²SCAN+U", "program": "dft", "energy_above_hull_meV_per_atom": 0, "magnetic_order": "ferromagnetic", "kind_of_order_is_decided_in_this_method": false}, "notes_on_the_results": {"notes": ["The highest energy at which Rb 4p holds most of the states is −10.00 eV, and the next band begins 6.70 eV above that.", "The remaining notes are on the crystal's structure and ground state.", "The ground state's moments on plutonium are the spins alone, without the orbital moments that spin–orbit coupling brings. The real moments on plutonium, and their order, may be quite different, or they may vanish.", "The magnetic order is undecided, since the lowest states are too close to rank with confidence.", "The gap depends on the order: in r²SCAN+U and on the same k-points, another state, with opposed spins and no net moment, has a gap that is 0.07 eV wider.", "The electrons with a U may settle in several states, and this is the lowest that a search found in this cell."]}, "run_times": {"this_property": ["r²SCAN+U single point with density of states, 2 runs (12 atoms, 100 k-points, 1,089-point k-mesh for the density of states, spin-polarised): 66 to 72 s each on 16 vCPUs (Intel Xeon).", "Of these, the runs added for the analysis of the shells (methods run: r²SCAN+U) used 19 vCPU-minutes.", "Of these, the runs added for the analysis of the band edges (methods run: r²SCAN+U) used 18 vCPU-minutes.", "A calculation may also rest on runs that weren't added for it."]}}